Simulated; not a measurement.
{"formula": "MgNiTi2O6", "space_group": "R3", "property": "refractive index and optical absorption", "method": {"name": "r²SCAN+U by independent particles, moved to HSE06's gap, without excitons, local fields, phonons or spin–orbit coupling", "program": "dft", "known_error": "We have no test on magnets, and in our tests on 54 other crystals with direct gaps over 1.2 eV, it missed the refractive index measured below the gap by 3% on average."}, "notes": ["In a magnet one shift for all transitions is crude, and those within an ion's own shell, which colour many such crystals, are missing.", "The onsets share the error of HSE06's gap. In our tests on 44 magnetic insulators of 3d metals, HSE06 missed the measured gap, mostly an edge of absorption, by 0.7 eV on average, and was usually too wide.", "The remaining notes are on the crystal's structure and ground state.", "In our tests on oxides of divalent Mn or Ni, the gap in r²SCAN with a U was mostly too narrow, by up to 1.8 eV.", "r²SCAN+U can choose the wrong magnetic order, or give one to a crystal that really has none."], "structure": {"cell": {"a": 5.047, "c": 13.852}, "sites": [["Mg", "3a", 0, 0, 0], ["Ni", "3a", 0, 0, 0.2954], ["Ti", "3a", 0, 0, 0.5022], ["Ti", "3a", 0, 0, 0.7907], ["O", "9b", 0.0184, 0.6476, 0.0658], ["O", "9b", 0.0358, 0.3525, 0.559]], "relaxed_in": "r²SCAN+U (U = 2.4 eV on Ni and 1.4 eV on Ti)", "starting_structure": "a calculated one from the Materials Project"}, "values": {"refractive_index_at_long_wavelengths": 2.15, "electronic_permittivity": 4.6, "refractive_index_at_589_nm": 2.21, "refractive_index_at_589_nm_by_polarisation": {"across c": 2.26, "along c": 2.1}, "birefringence_at_long_wavelengths": 0.139, "birefringence_at_589_nm": 0.155, "abbe_number": 25, "onset_of_direct_absorption_at_1_per_μm_eV": 4.58, "onset_above_band_gap_eV": 0.01, "onset_of_direct_absorption_at_10_per_μm_eV": 4.79, "direct_absorption_at_589_nm_per_μm": 0, "efficiency_of_an_ideal_solar_cell_0.5_μm_thick_by_direct_absorption_percent": 0.0}, "ground_state": {"method": "r²SCAN+U", "program": "dft", "energy_above_hull_meV_per_atom": 0, "magnetic_order": "antiferromagnetic"}, "notes_on_the_results": {"notes": ["Every transition is moved up by 1.05 eV, which makes the least direct gap 4.58 eV, as in HSE06. That is also its band gap.", "The transition across r²SCAN+U's least direct gap is weak: its Kane energy 2|p|²/m is 0.07 eV, as a mean over polarisations (0.10 across c and 0.01 along c). The first transition at that point whose mean Kane energy is 1 eV or more lies 2.62 eV higher.", "The polarisations' onsets lie close together: their spread, from where one reaches 1 per μm to where all do, is 0.02 eV.", "Up to 12 eV, the mean ε₂, smoothed, has peaks of 5.4 at 5.4 eV and 7.9 at 8.3 eV."]}, "run_times": {"this_property": ["HSE06 single point with band energies (20 atoms, 32 k-points, bands at 2 k-points, spin-polarised): 49 s on 16 vCPUs (AMD EPYC).", "r²SCAN+U single point with independent-particle optics, 2 runs (20 atoms, 256 k-points, spin-polarised): 37 s (1 k-point for the optics, 61 empty bands) and 33 min (80 empty bands) on 16 vCPUs (AMD EPYC).", "Together these used 9.2 vCPU-hours."]}}